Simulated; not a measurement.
{"formula": "Ag2CoCr2S6", "space_group": "C2/m", "property": "magnetic ground state among collinear orders", "method": {"name": "r²SCAN", "program": "dft", "known_error": "On metals of V to Ni other than oxides and halides in our tests, it told rightly whether a magnet has a net moment or is an antiferromagnet in 82 of 96, made strong magnets' net moments 14% too large on average, and gave moments to 13 of 22 that have no magnetic order. Its competing phases and elements may have used one too. Put on one zero, their energies agreed within 0.13 meV per atom in nine of ten, but about one magnetic run in fifty ended in another state."}, "notes": ["The moments are spins alone, and a site's is that within a sphere whose radius is about 0.4 of its atom's shortest bond.", "A label such as S1 counts that element's sites, in the structure's order.", "The polarisation is averaged over about 0.1 eV.", "In our tests r²SCAN made most magnetic metals' net moments too large, a few by over half. A weak moment can be several times too large, and even a large one may not be real."], "caution": "Some of these results are doubtful; see the notes after them.", "structure": {"cell": {"a": 5.973, "b": 9.988, "c": 7.274, "beta": 100.34}, "sites": [["Ag", "4g", 0, 0.1558, 0], ["Co", "2c", 0, 0, 0.5], ["Cr", "4h", 0, 0.3483, 0.5], ["S", "4i", 0.3507, 0, 0.6891], ["S", "8j", 0.1223, 0.163, 0.3278]], "relaxed_in": "r²SCAN", "starting_structure": "a calculated one from the Alexandria database"}, "values": {"magnetic_order": "ferromagnetic", "kind_of_order_is_decided_in_this_method": false, "net_moment_μB_per_formula_unit": 5.0, "magnetisation_T": 0.27, "site_moments_μB": {"Co": 0.05, "Cr": 2.5, "S1": -0.13, "S2": -0.08}, "spin_polarisation_at_fermi_level_percent": 91, "whole_band_gap_of_the_insulating_spin_eV": 1.28, "list_of_orders": [{"order": "parallel spins", "energy_meV_per_magnetic_atom": 0}, {"order": "spins opposed in none of the Cr–Cr pairs at 3.03 Å, none at 3.57 Å and all at 7.27 Å", "energy_meV_per_magnetic_atom": 0.7}, {"order": "spins opposed in none of the Cr–Cr pairs at 3.03 Å, half at 3.57 Å and all at 7.27 Å", "energy_meV_per_magnetic_atom": 3.8}, {"order": "spins opposed in none of the Cr–Cr pairs at 3.03 Å, half at 3.57 Å and none at 7.27 Å", "energy_meV_per_magnetic_atom": 4.2}, {"order": "spins opposed in all of the Cr–Cr pairs at 3.03 Å, none at 3.57 Å and none at 7.27 Å", "energy_meV_per_magnetic_atom": 53}]}, "ground_state": {"method": "r²SCAN", "program": "dft", "energy_above_hull_meV_per_atom": 68}, "notes_on_the_results": {"notes": ["By their coarse meshes of k-points, the list's energies can be several meV off.", "The magnetic order is undecided, since the lowest states are too close to rank with confidence. One of them has opposed spins and no net moment, and the values are for another.", "This is the lowest state found from 18 collinear starts. The list's distances and energies, per Cr, are from rougher runs with fewer k-points, on the structure relaxed from parallel spins. With the full k-points, and relaxed only where that promised a gain, the best other state lies 0.6 meV per Cr higher. The list leaves out further states, from +32 up.", "It is a half-metal, with its gap in the minority spin. The polarisation's average reaches an edge of that gap, so the polarisation isn't a half-metal's 100% in the other spin, and the crystal may only be near one.", "The ground state's bands, in r²SCAN, touch or overlap only slightly, and that functional can close a real gap."]}}